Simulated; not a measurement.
{"formula": "SnP2Se6", "space_group": "R3", "property": "phonon spectrum", "method": {"name": "harmonic phonons by finite displacements in r²SCAN+rVV10", "program": "The DFT code for the forces and phonopy 4.13 for the dynamical matrices, with our own scripts for the force constants, their interpolation and the sums", "known_error": "In our tests of r²SCAN on insulators without moments, the highest optical frequency at Γ, without any longitudinal shift, was typically 1.3% from the measured one (91 crystals) and the entropy at 298 K 1.2% (62), with nine in ten within about 6 and 4%, but one soft polar mode was 30% too low. Those tests had phonopy's usual interpolation, and not this one, which hasn't been tested against measurement. It's least sure for the softest sound waves, which it can make too stiff or too soft, and so for the displacements, above all in layers, chains or molecules."}, "notes": ["The force constants are from frozen waves at 4 distinct wavevectors, on a superlattice that is at least 12 Å across.", "The LO–TO splitting is from Born charges and ε∞ found by perturbation theory with r²SCAN.", "The sums over the modes are given whether or not the crystal survives to each temperature, and leave out anharmonicity and thermal expansion.", "An instability between the calculated wavevectors could be missed, as could a weak one to a uniform strain.", "The Debye temperature is that of a Debye spectrum with the same mean frequency, and can lie far from the usual one, which rests on the sound waves.", "Wavevectors q are in the reciprocal axes of the conventional cell.", "The values leave out spin–orbit coupling."], "caution": "Some of these results are doubtful; see the notes after them.", "values": {"has_imaginary_modes": false, "highest_frequency_cm-1": 467, "optical_frequencies_at_gamma_cm-1": [60, 60, 65, 81, 83, 83, 121, 121, 126, 126, 126, 154, 165, 165, 176, 176, 212, 218, 314, 432, 432, 444, 444, 465], "frequencies_at_zone_boundary_cm-1": {"q = (0, 0, 3/2)": [23, 23, 42, 54, 54, 61, 81, 82, 82, 119, 119, 124, 127, 127, 154, 166, 166, 175, 175, 214, 219, 315, 432, 432, 444, 444, 466], "q = (0, 1/2, 1)": [39, 45, 57, 65, 68, 79, 81, 87, 94, 97, 99, 121, 135, 148, 159, 162, 162, 181, 184, 193, 216, 306, 443, 447, 451, 457, 467], "q = (1/2, 0, 1/2)": [41, 43, 56, 65, 66, 76, 80, 87, 98, 99, 102, 119, 136, 146, 160, 161, 162, 182, 185, 193, 216, 307, 443, 446, 450, 462, 467]}, "dispersion_cm-1": {"(ζ, 0, 0)": {"ζ = 0": [0, 0, 0, 60, 60, 65, 81, 83, 89, 121, 124, 126, 126, 127, 154, 165, 165, 176, 190, 212, 218, 314, 432, 441, 444, 452, 465], "ζ = 3/4*": [35, 40, 54, 58, 63, 68, 76, 79, 91, 112, 114, 122, 132, 138, 155, 163, 164, 178, 180, 205, 218, 310, 439, 441, 446, 453, 466], "ζ = 3/2": [39, 45, 57, 65, 68, 79, 81, 87, 94, 97, 99, 121, 135, 148, 159, 162, 162, 181, 184, 193, 216, 306, 443, 447, 451, 457, 467]}, "(ζ, ζ, 0)": {"ζ = 0": [0, 0, 0, 60, 60, 65, 81, 83, 89, 121, 124, 126, 126, 127, 154, 165, 165, 176, 190, 212, 218, 314, 432, 441, 444, 452, 465], "ζ = 1/3*": [44, 51, 58, 64, 67, 76, 79, 87, 91, 101, 107, 112, 141, 143, 163, 163, 164, 177, 188, 189, 215, 307, 447, 449, 451, 456, 466], "ζ = 1/2": [39, 45, 57, 65, 68, 79, 81, 87, 94, 97, 99, 121, 135, 148, 159, 162, 162, 181, 184, 193, 216, 306, 443, 447, 451, 457, 467]}, "(0, 0, ζ)": {"ζ = 0": [0, 0, 0, 60, 60, 66, 81, 83, 83, 121, 121, 126, 126, 127, 154, 165, 165, 176, 176, 216, 218, 317, 432, 432, 444, 444, 465], "ζ = 3/4*": [15, 16, 29, 56, 59, 64, 81, 81, 85, 120, 120, 125, 126, 126, 154, 165, 165, 175, 176, 215, 219, 316, 431, 432, 443, 445, 465], "ζ = 3/2": [23, 23, 42, 54, 54, 61, 81, 82, 82, 119, 119, 124, 127, 127, 154, 166, 166, 175, 175, 214, 219, 315, 432, 432, 444, 444, 466]}}, "density_of_states": {"bin_width_cm-1": 25, "percent_of_modes": [1, 7, 13, 13, 10, 7, 11, 10, 5, 0, 0, 0, 4, 0, 0, 0, 0, 11, 8]}, "mean_frequency_cm-1": 186, "mean_frequency_by_element_cm-1": {"Sn": 123, "P": 371, "Se": 135}, "debye_temperature_of_the_mean_frequency_K": 357, "widest_gap_cm-1": 114, "branch_groups": [{"branches": 14, "range_cm-1": [0, 148], "kinetic_energy_percent": {"Se": 79, "Sn": 14}}, {"branches": 3, "range_cm-1": [154, 166], "kinetic_energy_percent": {"Se": 93}}, {"branches": 4, "range_cm-1": [175, 219], "kinetic_energy_percent": {"Se": 73, "Sn": 25}}, {"branches": 1, "range_cm-1": [306, 317], "kinetic_energy_percent": {"P": 57, "Se": 41}}, {"branches": 5, "range_cm-1": [431, 467], "kinetic_energy_percent": {"P": 85, "Se": 15}}], "zero_point_energy_meV_per_atom": 34.6, "vibrational_free_energy_meV_per_atom": {"50 K": 34, "100 K": 28, "200 K": 7, "298 K": -26, "600 K": -166, "1000 K": -410}, "vibrational_entropy_J_per_K_mol_atoms": {"50 K": 5.6, "100 K": 14.2, "200 K": 27.0, "298 K": 35.7, "600 K": 52.2, "1000 K": 64.8}, "isochoric_heat_capacity_J_per_K_mol_atoms": {"50 K": 9.1, "100 K": 15.6, "200 K": 20.8, "298 K": 22.7, "600 K": 24.3, "1000 K": 24.7}, "isochoric_specific_heat_at_298_K_J_per_g_K": 0.312, "mean_on_site_force_constant_N_per_m": {"Sn": 135, "P": 285, "Se": 120}, "rms_displacement_along_one_axis_at_298_K_Å": {"Sn": 0.113, "P": 0.104, "Se": 0.124}, "rms_displacement_along_one_axis_at_0_K_Å": {"Sn": 0.041, "P": 0.047, "Se": 0.048}, "rms_displacement_by_axis_at_298_K_Å": {"Sn": {"c": 0.135, "perpendicular to c": 0.1}, "P": {"c": 0.118, "perpendicular to c": 0.095}, "Se": {"c": 0.138, "perpendicular to c": 0.117}}}, "structure": {"cell": {"a": 6.359, "c": 20.079}, "sites": [["Sn", "3a", 0, 0, 0], ["P", "3a", 0, 0, 0.2758], ["P", "3a", 0, 0, 0.3876], ["Se", "9b", 0.0018, 0.6614, 0.5796], ["Se", "9b", 0.0036, 0.3362, 0.0852]], "relaxed_in": "r²SCAN+rVV10", "starting_structure": "a calculated one, made by putting other elements into a structure from the Materials Project or the Crystallography Open Database and relaxing it with the learned potential PET-OMat"}, "ground_state": {"method": "r²SCAN+rVV10", "program": "dft", "energy_above_hull_meV_per_atom": 0, "magnetic_order": "none"}, "notes_on_the_results": {"notes": ["For the interpolation, each force constant, apart from the dipoles' part, which is summed by Ewald's method, is shared among its pair's periodic images, with weights that fall as the seventh power of their distance, and the shares are then adjusted to meet Born and Huang's conditions of rotational invariance and zero stress. That leaves the modes at the superlattice's own wavevectors as they were calculated.", "The optical frequencies at Γ are without the shift of the longitudinal modes, which takes none above the highest.", "The zone's boundary is listed only where a wave doubles the cell. The softest mode there has 69% of its kinetic energy on Se and 21% on Sn, and moves the atoms mostly perpendicular to c.", "The displacements are rough, since they rest on long waves that slide layers, chains or molecules past one another.", "The dispersion's lines are in the reciprocal axes of the conventional cell, and run from Γ up to the wave that doubles the primitive cell. A point with * is interpolated, which is least sure for the lowest branches, and can make a real mode imaginary, or an imaginary one real. At ζ = 0 the longitudinal modes have their shift for that direction.", "The remaining notes are on the crystal's structure and ground state.", "At its size, the gap in r²SCAN+rVV10 is typically 20 to 40% too narrow, by our tests, and can be under half the real one."]}, "run_times": {"this_property": ["r²SCAN+rVV10 single point, 82 runs: from 16 s (9 atoms, 288 k-points) to 64 s (18 atoms, 144 k-points) on 16 vCPUs, summing to 48 min.", "r²SCAN DFPT permittivity and Born charges with their ground state (9 atoms, 100 k-points, further k-points of its own for the field's response): 49 s on 16 vCPUs (AMD EPYC).", "phonopy, phonon spectrum and thermal properties from given force constants (9 atoms): 3 s on 4 vCPUs (AMD EPYC).", "phonopy, phonon spectrum and thermal properties from given force constants (9 atoms): 21 s on 1 vCPU (Intel Xeon).", "phonopy, phonon density of states from given force constants (9 atoms): 9 s on 1 vCPU (Intel Xeon).", "phonopy, phonon dispersion from given force constants (9 atoms): 1 s on 1 vCPU (Intel Xeon).", "Together these used 13 vCPU-hours."]}}